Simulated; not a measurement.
{"material": "amorphous Zr₈₇Y₁₃ oxide", "family": "amorphous high-κ oxides", "design": {"base": "Zr", "second": "Y", "second_percent": 13, "third": null, "third_percent": 0, "fourth": null, "fourth_percent": 0, "nitrogen": 0}, "nominal_atomic_percent": {"O": 65.93, "Y": 4.43, "Zr": 29.64}, "method": "One cell of this glass, which learned potentials quenched from the melt and DFT then relaxed. One cell's values scatter about the glass's. Springs kept the hot anions from pairing. So fast a quench leaves more disorder than a real glass has, and the composition may really crystallise or unmix. VASP then calculated the cells in r²SCAN+rVV10 at one k-point, without spin. A cell counts as relaxed if no force is over 0.15 eV/Å. A learned potential proposes how the ions follow a strain or a field, and directions in which it slides are pinned. That can leave one cell's modulus a fifth too high. The moduli are Voigt's averages, an upper bound. Neighbours are counted within 1.32 times the cation's usual distance to its three nearest anions, and their means are over the cations. The mean bond length averages each kind of bond's median. The formation energy is from the elements' crystals and molecules, whose runs had their own cutoff and k-meshes, with no correction. The electrons' responses are plain r²SCAN's. The spectrum is of independent electrons on a finer mesh, with the empty bands raised by HSE06's shift. Tauc's line is fitted where α is 30,000 to 200,000 per cm, and no gap is given where it ends well below the cells' lowest transitions. The index is at 633 nm, from ε∞ in a finite field, with that spectrum's dispersion.", "check_against_measurements": {"summary": "Against measurements on dense films and bulk glasses of oxides and oxynitrides, this method's mean error, and its root-mean-square error in a change, were: density 1% low and 5% (45 cases); Young's modulus 18% low and 21% (29 cases); index 1% high and 3% (34 cases); dielectric constant κ 3% low and 37% (76 cases); Tauc gap 13% low and 23% (31 cases, and 1 with no value). Over amorphous materials of all sorts, they were 1% high and 2% for 50 bond lengths, and 1% high and 13% for 53 coordination numbers. No formation energy or thermal conductivity was compared.", "properties": {"density": {"bar": "met", "least_change_taken_as_resolved": "12%"}, "Young's modulus": {"bar": "missed, with an error in a change of 21% (23% among films), against a bar of 11% and 64% for predicting no change", "least_change_taken_as_resolved": "26%"}, "refractive index": {"bar": "missed, with an error in a change of 4.1% among films, against a bar of 3.5% and 19% for predicting no change", "least_change_taken_as_resolved": "7%"}, "dielectric constant κ": {"bar": "missed, with an error in a change of 37% (45% among films), against a bar of 15% and 90% for predicting no change", "least_change_taken_as_resolved": "57%"}, "Tauc gap": {"bar": "missed, with an error in a change of 23%, against a bar of 9% and 39% for predicting no change", "least_change_taken_as_resolved": "26%"}, "mean bond length": {"bar": "missed, with an error in a change of 2.7% among films, against a bar of 2% and 22% for predicting no change", "least_change_taken_as_resolved": "4%"}, "mean coordination number": {"bar": "missed, with an error in a change of 13% (15% among films), against a bar of 10% and 69% for predicting no change", "least_change_taken_as_resolved": "17%"}}}, "known_limit": "In the comparison with measurements, five of nine films with much La or Zr had a calculated κ of 1.6 to 1.8 times the measured one, though two of LaLuO₃ had a third too little. So a rise in κ that comes from adding either may not be real.", "atoms_in_the_cell": {"O": 66, "Y": 4, "Zr": 30}, "density_g_per_cm3": 5.597, "youngs_modulus_gpa": 147.027, "mean_coordination": 6.794, "mean_bond_length_angstrom": 2.162, "formation_energy_ev_per_atom": -3.701, "bulk_modulus_gpa": 137.479, "shear_modulus_gpa": 55.618, "failures": [], "structure_from_the_learned_potential": {"cubic_cell_side_angstrom": 10.721, "positions_angstrom": {"O": [[5.444, 3.823, 0.588], [1.361, 8.283, 3.104], [0.815, 7.328, 8.132], [0.425, 6.148, 5.319], [3.377, 3.665, 5.736], [1.27, 2.162, 5.613], [6.223, 6.468, 3.701], [8.17, 9.161, 1.919], [1.088, 10.421, 1.295], [5.931, 1.391, 0.378], [4.536, 8.711, 2.954], [9.28, 6.656, 9.633], [7.955, 2.578, 7.976], [1.713, 4.979, 7.415], [0.154, 6.192, 1.63], [5.337, 6.678, 1.079], [10.288, 10.134, 4.248], [3.876, 10.063, 0.551], [9.394, 7.995, 6.509], [10.598, 0.633, 9.29], [10.007, 8.994, 0.217], [4.007, 6.113, 9.298], [6.925, 9.048, 4.286], [8.436, 1.453, 10.437], [1.207, 1.731, 3.21], [6.136, 4.052, 6.098], [5.551, 1.543, 8.568], [3.858, 0.774, 2.834], [2.557, 10.225, 4.589], [3.63, 3.255, 3.289], [6.585, 0.849, 2.818], [8.397, 5.463, 4.872], [5.552, 4.103, 8.681], [3.528, 6.134, 3.833], [2.996, 8.374, 8.885], [3.229, 2.896, 8.788], [1.214, 9.954, 7.205], [6.079, 3.814, 3.106], [7.774, 4.428, 10.55], [5.164, 1.669, 5.203], [9.496, 7.573, 3.613], [4.913, 9.795, 8.88], [4.493, 6.037, 6.522], [6.421, 7.476, 9.109], [9.353, 0.608, 2.073], [10.022, 3.542, 4.474], [8.144, 1.807, 4.962], [3.297, 1.155, 6.806], [10.222, 3.967, 6.86], [6.29, 9.142, 0.514], [2.774, 7.853, 0.913], [1.296, 4.682, 3.347], [7.565, 10.59, 6.726], [3.358, 2.317, 0.68], [0.238, 3.045, 0.843], [2.839, 8.07, 6.229], [8.092, 5.378, 7.465], [2.444, 0.234, 9.118], [7.879, 6.799, 1.25], [6.516, 7.567, 6.511], [5.09, 9.764, 6.224], [8.737, 4.566, 2.162], [10.687, 4.545, 9.419], [10.043, 1.122, 6.686], [2.622, 4.928, 0.942], [7.991, 9.765, 9.133]], "Y": [[0.971, 9.18, 9.428], [0.652, 8.518, 5.522], [1.28, 1.646, 7.792], [4.706, 7.872, 5.016]], "Zr": [[6.66, 0.361, 4.931], [10.256, 1.43, 4.621], [10.221, 5.778, 7.914], [7.471, 0.217, 1.157], [3.03, 1.428, 4.66], [2.762, 6.634, 7.712], [3.82, 4.273, 10.157], [8.129, 7.468, 5.177], [4.099, 0.867, 9.966], [6.89, 2.813, 9.74], [10.212, 9.211, 2.406], [9.713, 5.125, 0.28], [8.212, 8.13, 10.473], [10.513, 1.149, 0.559], [6.404, 8.075, 2.384], [6.479, 9.212, 7.785], [4.486, 8.145, 10.447], [3.254, 9.864, 7.294], [1.91, 3.193, 2.043], [2.861, 9.742, 2.378], [4.779, 4.661, 4.508], [2.197, 6.49, 2.273], [6.178, 5.862, 7.771], [5.087, 2.235, 2.16], [1.198, 4.292, 5.567], [9.98, 5.473, 3.468], [8.798, 0.757, 8.162], [8.378, 3.735, 5.987], [6.753, 5.119, 1.621], [4.722, 2.753, 7.132]]}}, "structure_relaxed_by_dft": {"cubic_cell_side_angstrom": 10.717, "positions_angstrom": {"O": [[5.437, 3.81, 0.58], [1.367, 8.279, 3.109], [0.822, 7.34, 8.117], [0.393, 6.14, 5.351], [3.38, 3.665, 5.742], [1.271, 2.162, 5.603], [6.205, 6.47, 3.734], [8.173, 9.152, 1.913], [1.085, 10.419, 1.295], [5.93, 1.385, 0.375], [4.522, 8.692, 2.934], [9.286, 6.648, 9.632], [7.963, 2.589, 7.971], [1.73, 4.976, 7.415], [0.154, 6.194, 1.635], [5.323, 6.655, 1.09], [10.301, 10.126, 4.241], [3.868, 10.058, 0.544], [9.371, 8.003, 6.527], [10.606, 0.639, 9.296], [10.013, 8.978, 0.221], [4.015, 6.112, 9.298], [6.92, 9.034, 4.281], [8.438, 1.456, 10.435], [1.201, 1.725, 3.194], [6.141, 4.047, 6.103], [5.564, 1.54, 8.561], [3.85, 0.775, 2.826], [2.573, 10.213, 4.607], [3.626, 3.255, 3.297], [6.569, 0.837, 2.814], [8.384, 5.447, 4.868], [5.547, 4.103, 8.678], [3.512, 6.129, 3.841], [3.01, 8.376, 8.87], [3.228, 2.878, 8.791], [1.205, 9.963, 7.201], [6.079, 3.816, 3.103], [7.774, 4.429, 10.542], [5.164, 1.671, 5.191], [9.483, 7.566, 3.622], [4.919, 9.805, 8.878], [4.492, 6.031, 6.507], [6.43, 7.474, 9.105], [9.338, 0.61, 2.083], [10.015, 3.538, 4.474], [8.136, 1.799, 4.943], [3.302, 1.162, 6.799], [10.228, 3.96, 6.862], [6.278, 9.121, 0.522], [2.749, 7.859, 0.888], [1.294, 4.688, 3.359], [7.561, 10.599, 6.73], [3.348, 2.318, 0.683], [0.23, 3.063, 0.858], [2.831, 8.067, 6.221], [8.098, 5.389, 7.454], [2.45, 0.231, 9.103], [7.857, 6.801, 1.252], [6.503, 7.566, 6.505], [5.098, 9.768, 6.214], [8.737, 4.566, 2.157], [10.695, 4.539, 9.402], [10.032, 1.142, 6.674], [2.611, 4.926, 0.942], [7.996, 9.766, 9.138]], "Y": [[0.988, 9.178, 9.44], [0.645, 8.518, 5.537], [1.284, 1.654, 7.794], [4.689, 7.878, 5.002]], "Zr": [[6.656, 0.358, 4.925], [10.254, 1.423, 4.602], [10.219, 5.787, 7.895], [7.465, 0.209, 1.153], [3.029, 1.431, 4.66], [2.769, 6.638, 7.709], [3.809, 4.271, 10.152], [8.117, 7.445, 5.183], [4.104, 0.863, 9.958], [6.894, 2.811, 9.732], [10.211, 9.193, 2.402], [9.728, 5.112, 0.277], [8.209, 8.121, 10.464], [10.504, 1.161, 0.573], [6.411, 8.067, 2.391], [6.477, 9.213, 7.779], [4.484, 8.141, 10.447], [3.251, 9.87, 7.277], [1.917, 3.202, 2.046], [2.856, 9.746, 2.368], [4.784, 4.673, 4.508], [2.197, 6.499, 2.271], [6.18, 5.859, 7.762], [5.088, 2.233, 2.166], [1.206, 4.289, 5.571], [9.97, 5.46, 3.477], [8.805, 0.758, 8.159], [8.378, 3.715, 5.989], [6.746, 5.109, 1.606], [4.719, 2.757, 7.129]]}}, "run_times": ["melt and quench on the learned potential PET-MAD-S 1.6 (with VASP's single points, to correct its pressure), 5 runs (97 to 102 atoms): 5,125 to 13,948 s each on 4 vCPUs (AMD EPYC).", "r²SCAN+rVV10 relaxation in VASP, 6 runs (97 to 102 atoms): 294 to 1,083 s each on 16 vCPUs (AMD EPYC, Intel Xeon).", "r²SCAN response to a field in VASP, 4 runs (97 to 102 atoms): 1,829 to 2,748 s each on 16 vCPUs (AMD EPYC).", "r²SCAN+rVV10 force constants in VASP, 4 runs (97 to 102 atoms): 424 to 775 s each on 16 vCPUs (AMD EPYC, Intel Xeon).", "r²SCAN+rVV10 elastic constants in VASP, 6 runs (97 to 102 atoms): 683 to 948 s each on 16 vCPUs (AMD EPYC, Intel Xeon).", "HSE06 levels in VASP, 4 runs (97 to 102 atoms): 215 to 305 s each on 16 vCPUs (AMD EPYC, Intel Xeon).", "r²SCAN optical spectrum in VASP, 4 runs (97 to 102 atoms): 515 to 1,334 s each on 16 vCPUs (AMD EPYC, Intel Xeon).", "melt and quench on the learned potential PET-MAD-S 1.6 (100 atoms): 7,322 s on 4 vCPUs (AMD EPYC)."]}